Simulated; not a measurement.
{"formula": "GeSi2O6", "space_group": "C2/c", "property": "point defect", "of": {"defect": "Pm on Ge's site"}, "method": {"name": "r²SCAN supercell at one k-point, searched from several starting structures in PBEsol, corrected for its size, and set against HSE06's band edges, with the 4f electrons of Pm held in the core, as many as Pm³⁺ has", "program": "VASP 6.6.1, with our DFT code for the band edges and the permittivity, and pydefect 0.10.1 for the correction", "known_error": "This sort of defect wasn't checked systematically, but donors' levels deeper than 0.1 eV were 0.4 eV from measured ones on average, and anion vacancies' 0.6 eV; any level at which the 4f shell of Pm gains or loses an electron is missing, and so is any charge that needs one; formation energies were 0.5 eV off for Schottky and Frenkel pairs, nearly all in halides, and a like calculation of neutral oxygen vacancies was 0.8 eV off."}, "notes": ["Charges from +3 to −1 were calculated, in a supercell of 72 atoms whose images lie 10.5 Å apart. There, at one mean-value k-point, away from Γ, VASP relaxed 16 defect structures with PBEsol, and then, with r²SCAN, the best at each charge that the defect held. A relaxation stops, often at its first step in the second functional, once it is predicted to gain under 4 meV more in the first or 8 meV in the second, and that gain is counted. One that runs out of steps may have up to 50 meV left. The size correction (after Kumagai and Oba) uses a static permittivity of 3.7 to 5.1 by axis.", "Each charge's spin was chosen at a k-point that splits degenerate levels, and in PBEsol unless another came close there, so a higher one may be the true one. Only the nearest neighbours are listed, so longer bonds may be left out.", "The remaining notes are on the crystal's structure and ground state.", "The gap in r²SCAN is typically 20 to 30% too narrow, by our tests."], "caution": "Some of these results are doubtful; see the notes after them.", "values": {"stable_charges": null, "transition_levels": null}, "structure": {"cell": {"a": 10.458, "b": 10.718, "c": 5.202, "beta": 120.38}, "sites": [["Ge", "4e", 0, 0.2088, 0.25], ["Si", "8f", 0.2117, 0.4201, 0.2928], ["O", "8f", 0.1145, 0.1161, 0.5543], ["O", "8f", 0.1092, 0.297, 0.1539], ["O", "8f", 0.1745, 0.4807, 0.5319]], "relaxed_in": "r²SCAN", "starting_structure": "a calculated one from the Alexandria database"}, "ground_state": {"method": "r²SCAN", "program": "our DFT code", "energy_above_hull_meV_per_atom": 42, "magnetic_order": "none"}, "notes_on_the_results": {"notes": ["The band edges are HSE06's, by our DFT code, 6.6 eV apart. Aligned by the mean electrostatic potential, HSE06's valence-band top lies 0.87 eV below r²SCAN's, and its conduction-band bottom 0.35 eV above r²SCAN's, whose gap is 5.41 eV with the supercell's settings. Unless it is said below, a deep level stays put while those edges move, so its depth changes by that edge's shift.", "The defect's levels aren't settled, since at a charge of +3 and +1 the whole cell rearranged. Started from the same rearrangement, the perfect supercell gains nothing that matters in PBEsol, so the rearrangement is the defect's own, and reaches too far for this cell.", "The study goes on without counting those runs of the defect, so none of the numbers below is settled. As the Fermi level rises through the gap, the defect's charge goes from +2 to 0, then −1. (+2/0) isn't settled: at a charge of +1, a state that holds its electron may be missing. (0/−1) lies 2.56 eV above the valence-band top and 4.07 eV below the conduction-band bottom: its hole traps itself on a single O (one with 1 Pm and 1 Si neighbours). That comes from the closed shell's own orbital, counted from the band edge, which avoids the self-interaction that spreads such a carrier. This level moves with that edge, so HSE06's shift is no part of its depth. A missing state could only deepen the acceptor level.", "At a charge of −1, it has 4 O at 2.18 Å, where Ge had 4 O at 1.74 Å. At a charge of +2, with three unpaired electrons and 84% of the atoms' spin on four O, it has 7 O at 2.25 to 2.74 Å, where Ge had 4 O at 1.74 Å, and lies 1.4 Å off the site, and 4 O atoms have moved 0.6 to 0.8 Å off their sites. At a charge of 0 the defect has the trapped hole. 81% of its orbital is on one O. The O's bond to Si, of 1.57 Å, lengthens by 0.09 Å, and its bond to Pm, of 2.17 Å, lengthens by 0.21 Å. The angle between those two bonds closes from 122° to 113°.", "Formation energy, not settled: 2.50 eV with the Fermi level in mid-gap (2.62 eV at the valence-band top and −0.82 eV at the conduction-band bottom), under the conditions of growth that favour the defect most, with chemical potentials, counted from the elements at 0 K, of −8.24 eV for Pm and −3.25 eV for Ge, in equilibrium with O₂ gas at 1000 K and 1 bar, solid GeO₂ from the Materials Project, solid SiO₂ from the Materials Project and solid Pm₂Si₂O₇ (structure by analogy). Where the energy is below zero, the defect would form until it had moved the Fermi level. These energies put the crystal 42 meV per atom above its competing phases of other formulas, so it is taken as level with them, which narrows the chemical potentials' range or fixes them.", "At a charge of 0 the defect can capture an electron from the conduction-band bottom, which frees 4.07 eV. Its luminescence isn't settled, since its levels aren't, so these numbers are only for information. The atoms then move, by 5.0 amu^½ Å in mass-weighted distance, and give 1.41 eV to phonons, so the emission peaks at 2.66 eV. Of that relaxation, 0.37 eV is the correction for the cell's size, mostly for the ions' polarisation beyond it. The motion and its forces are only those within the cell. By the forces that set off that motion, the phonons' mean energy is 78 meV, and so the Huang–Rhys factor is 18. That makes the band 0.78 eV wide at half its height in the cold, and 0.82 eV at 300 K. The two states' parabolas cross 1.3 eV up, which is the classical barrier to capture without light. Any error in HSE06's gap passes into these energies.", "At a charge of +3 and +1 at least one starting structure didn't settle, or rearranged the whole cell, and is left out. The 4f electrons of Pm are held in the core, so any band edge, level or trapping that they would bring is left out.", "These further numbers aren't settled. States at a charge of +3 and +1 aren't counted, since the whole cell rearranged. If they are counted, then by r²SCAN's own states, at +3, +2, +1, 0 and −1, without the trapped one, (+2/+1) lies 0.00 eV above the valence-band top, (+1/0) lies 1.33 eV above the valence-band top and the uncounted state at a charge of +3 misses being stable by 2.04 eV. A carrier in a wide orbital is counted from its band edge there, and moves with it from r²SCAN to HSE06. The energy of so spread a hole depends on the cell. At its one k-point, the perfect crystal's highest filled level lies 0.11 eV below the valence-band top.", "The remaining notes are on the crystal's structure and ground state.", "The crystal's relaxation moved far from the starting structure."]}, "run_times": {"this_property": ["Our DFT code, r²SCAN single point (18 atoms, 45 k-points): 8 s on 4 vCPUs (Intel Xeon 6975P-C).", "Our DFT code, HSE06 single point (18 atoms, 24 k-points): 36 s on 16 vCPUs (AMD EPYC).", "Our DFT code, r²SCAN single point with band energies (18 atoms, 90 k-points, bands at 4 k-points): 16 s on 4 vCPUs (AMD EPYC).", "Our DFT code, r²SCAN DFPT Γ-point phonons, permittivity and Born charges with their ground state (18 atoms, 45 k-points, further k-points of its own for the field's response): 29 s on 16 vCPUs (AMD EPYC).", "pydefect, finite-size charge corrections, 27 runs: 2 to 3 s each on 4 vCPUs, summing to 60 s.", "Its runs, timed or not, include those on the perfect crystal, and any on an element, but not those behind its hull of competing phases."]}}